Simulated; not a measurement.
{"series": "Core levels of the products of the adsorption of MoF6 on the bare (110) faces of rutile oxides", "what_changes": "the metal", "about": "These values are gathered from the members' own records, and the series may have further members that aren't given here. A pair of members is compared in the methods that have both. The methods disagree on it if two put it in opposite orders, each by more than any stated margin, and it's otherwise too close to tell if one is within that margin. Signs are counted likewise. A percentage is null where the mean size is within the margin. Agreement between methods doesn't show that they're right.", "quantities": [{"quantity": "Mo 3d5/2 binding energy from the clean face's vacuum level, in eV", "methods_and_checks": ["Plane-wave PAW DFT in VASP 6.6.1, as the difference of total energies with and without a core hole, corrected on a surface for the hole's periodic images. Each functional takes the same structure, which r²SCAN+rVV10 in our DFT code relaxed, mostly from a learned potential's proposal. Each element's binding energies are tied to one measured line, so the functionals' agreement on their size shows little, and it's their changes between members that test them. The runs have a frozen core, and on our test molecules r²SCAN's 2p shifts of Al, Si, P and S were on average 6 to 7% larger than all-electron PySCF's, by up to 0.6 eV, and some metals' were off by as large a share or more. A small shift whose initial- and final-state parts nearly cancel can be off by a larger one. A member with unlike atoms of an element gives the sort that its note names. Unless the quantity names an element, that atom can be of another element from one member to the next, as the one that binds comes first. Outside metals each face has its own zero, its vacuum level, so a change of binding energy between faces includes that of their potentials, and spectra wouldn't show it as it stands. Members can differ in their site and coverage, and their own records have the known errors."], "members": [{"member": "bare rutile TiO₂(110)", "note": "3d5/2 of Mo in F4Mo, bonded to 4 F, and to 2 O of the surface; its own record has a doubt; its sort is unchecked against measurements. Its energy was slow to settle, probably as electrons drifted into a level that the hole pulls down, so every functional's value may include some or all of that transfer.", "r²SCAN": 239.01, "HSE06": 239.96, "PBEsol": 238.42}, {"member": "bare rutile SnO₂(110)", "note": "3d5/2 of Mo in F5Mo, bonded to 5 F, and to O of the surface; its own record has a doubt; its sort is unchecked against measurements. Its energy was slow to settle, probably as electrons drifted into a level that the hole pulls down, so every functional's value may include some or all of that transfer. Its values, but for PBEsol's, are from a second start, which stops sooner, with less transfer of electrons, and where a transfer is real the first may be the better.", "HSE06": 241.9, "PBEsol": 239.79}]}, {"quantity": "shift from free MoF6's Mo bonded to 6 F, in eV", "methods_and_checks": ["Plane-wave PAW DFT in VASP 6.6.1, as the difference of total energies with and without a core hole, corrected on a surface for the hole's periodic images. Each functional takes the same structure, which r²SCAN+rVV10 in our DFT code relaxed, mostly from a learned potential's proposal. Each element's binding energies are tied to one measured line, so the functionals' agreement on their size shows little, and it's their changes between members that test them. The runs have a frozen core, and on our test molecules r²SCAN's 2p shifts of Al, Si, P and S were on average 6 to 7% larger than all-electron PySCF's, by up to 0.6 eV, and some metals' were off by as large a share or more. A small shift whose initial- and final-state parts nearly cancel can be off by a larger one. A member with unlike atoms of an element gives the sort that its note names. Unless the quantity names an element, that atom can be of another element from one member to the next, as the one that binds comes first. Outside metals each face has its own zero, its vacuum level, so a change of binding energy between faces includes that of their potentials, and spectra wouldn't show it as it stands. Members can differ in their site and coverage, and their own records have the known errors."], "members": [{"member": "bare rutile TiO₂(110)", "note": "3d5/2 of Mo in F4Mo, bonded to 4 F, and to 2 O of the surface; counted from free MoF6's Mo bonded to 6 F; its own record has a doubt; its sort is unchecked against measurements. Its energy was slow to settle, probably as electrons drifted into a level that the hole pulls down, so every functional's value may include some or all of that transfer.", "r²SCAN": -4.67, "HSE06": -4.87, "PBEsol": -4.49}, {"member": "bare rutile SnO₂(110)", "note": "3d5/2 of Mo in F5Mo, bonded to 5 F, and to O of the surface; counted from free MoF6's Mo bonded to 6 F; its own record has a doubt; its sort is unchecked against measurements. Its energy was slow to settle, probably as electrons drifted into a level that the hole pulls down, so every functional's value may include some or all of that transfer. Its values, but for PBEsol's, are from a second start, which stops sooner, with less transfer of electrons, and where a transfer is real the first may be the better.", "HSE06": -2.92, "PBEsol": -3.12}]}, {"quantity": "F 1s binding energy from the clean face's vacuum level, in eV", "methods_and_checks": ["Plane-wave PAW DFT in VASP 6.6.1, as the difference of total energies with and without a core hole, corrected on a surface for the hole's periodic images. Each functional takes the same structure, which r²SCAN+rVV10 in our DFT code relaxed, mostly from a learned potential's proposal. Each element's binding energies are tied to one measured line, so the functionals' agreement on their size shows little, and it's their changes between members that test them. The runs have a frozen core, and on our test molecules r²SCAN's 2p shifts of Al, Si, P and S were on average 6 to 7% larger than all-electron PySCF's, by up to 0.6 eV, and some metals' were off by as large a share or more. A small shift whose initial- and final-state parts nearly cancel can be off by a larger one. A member with unlike atoms of an element gives the sort that its note names. Unless the quantity names an element, that atom can be of another element from one member to the next, as the one that binds comes first. Outside metals each face has its own zero, its vacuum level, so a change of binding energy between faces includes that of their potentials, and spectra wouldn't show it as it stands. Members can differ in their site and coverage, and their own records have the known errors."], "members": [{"member": "bare rutile TiO₂(110)", "note": "1s of F, bonded to 3 Ti of the surface; its sort is unchecked against measurements", "r²SCAN": 691.41, "HSE06": 691.48, "PBEsol": 691.22}, {"member": "bare rutile SnO₂(110)", "note": "1s of F, bonded to Sn of the surface; its sort is unchecked against measurements", "r²SCAN": 689.74, "HSE06": 689.73, "PBEsol": 689.58}], "agreement": {"margin": 0.1, "all methods": {"on_each_member's_sign": {"agree": 2, "disagree": 0}, "on_each_pair's_order": {"agree": 1, "disagree": 0}}, "HSE06 against r²SCAN": {"on_each_member's_sign": {"agree": 2, "disagree": 0}, "on_each_pair's_order": {"agree": 1, "disagree": 0}, "mean_difference": 0.03, "mean_absolute_difference_as_percent_of_the_mean_size": 0.0, "mean_absolute_difference_in_changes_between_members_as_percent_of_their_mean_size": 4.8}, "PBEsol against r²SCAN": {"on_each_member's_sign": {"agree": 2, "disagree": 0}, "on_each_pair's_order": {"agree": 1, "disagree": 0}, "mean_difference": -0.175, "mean_absolute_difference_as_percent_of_the_mean_size": 0.0, "mean_absolute_difference_in_changes_between_members_as_percent_of_their_mean_size": 1.8}}}, {"quantity": "shift from free MoF6's F bonded to Mo, in eV", "methods_and_checks": ["Plane-wave PAW DFT in VASP 6.6.1, as the difference of total energies with and without a core hole, corrected on a surface for the hole's periodic images. Each functional takes the same structure, which r²SCAN+rVV10 in our DFT code relaxed, mostly from a learned potential's proposal. Each element's binding energies are tied to one measured line, so the functionals' agreement on their size shows little, and it's their changes between members that test them. The runs have a frozen core, and on our test molecules r²SCAN's 2p shifts of Al, Si, P and S were on average 6 to 7% larger than all-electron PySCF's, by up to 0.6 eV, and some metals' were off by as large a share or more. A small shift whose initial- and final-state parts nearly cancel can be off by a larger one. A member with unlike atoms of an element gives the sort that its note names. Unless the quantity names an element, that atom can be of another element from one member to the next, as the one that binds comes first. Outside metals each face has its own zero, its vacuum level, so a change of binding energy between faces includes that of their potentials, and spectra wouldn't show it as it stands. Members can differ in their site and coverage, and their own records have the known errors."], "members": [{"member": "bare rutile TiO₂(110)", "note": "1s of F, bonded to 3 Ti of the surface; counted from free MoF6's F bonded to Mo; its sort is unchecked against measurements", "r²SCAN": -1.73, "HSE06": -1.73, "PBEsol": -1.88}, {"member": "bare rutile SnO₂(110)", "note": "1s of F, bonded to Sn of the surface; counted from free MoF6's F bonded to Mo; its sort is unchecked against measurements", "r²SCAN": -3.41, "HSE06": -3.48, "PBEsol": -3.52}], "agreement": {"margin": 0.1, "all methods": {"on_each_member's_sign": {"agree": 2, "disagree": 0}, "on_each_pair's_order": {"agree": 1, "disagree": 0}}, "HSE06 against r²SCAN": {"on_each_member's_sign": {"agree": 2, "disagree": 0}, "on_each_pair's_order": {"agree": 1, "disagree": 0}, "mean_difference": -0.035, "mean_absolute_difference_as_percent_of_the_mean_size": 1.4, "mean_absolute_difference_in_changes_between_members_as_percent_of_their_mean_size": 4.2}, "PBEsol against r²SCAN": {"on_each_member's_sign": {"agree": 2, "disagree": 0}, "on_each_pair's_order": {"agree": 1, "disagree": 0}, "mean_difference": -0.13, "mean_absolute_difference_as_percent_of_the_mean_size": 5.1, "mean_absolute_difference_in_changes_between_members_as_percent_of_their_mean_size": 2.4}}}, {"quantity": "shift from the substrate's own line, of a surface atom that the species has changed, in eV", "methods_and_checks": ["Plane-wave PAW DFT in VASP 6.6.1, as the difference of total energies with and without a core hole, corrected on a surface for the hole's periodic images. Each functional takes the same structure, which r²SCAN+rVV10 in our DFT code relaxed, mostly from a learned potential's proposal. Each element's binding energies are tied to one measured line, so the functionals' agreement on their size shows little, and it's their changes between members that test them. The runs have a frozen core, and on our test molecules r²SCAN's 2p shifts of Al, Si, P and S were on average 6 to 7% larger than all-electron PySCF's, by up to 0.6 eV, and some metals' were off by as large a share or more. A small shift whose initial- and final-state parts nearly cancel can be off by a larger one. A member with unlike atoms of an element gives the sort that its note names. Unless the quantity names an element, that atom can be of another element from one member to the next, as the one that binds comes first. Outside metals each face has its own zero, its vacuum level, so a change of binding energy between faces includes that of their potentials, and spectra wouldn't show it as it stands. Members can differ in their site and coverage, and their own records have the known errors."], "members": [{"member": "bare rutile TiO₂(110)", "note": "2p3/2 of surface Ti bonded to 4 O, and to 2 F of the species; the mean of 1 at -0.03 and 1 at 0.50 in r²SCAN; its own record has a doubt; its sort is unchecked against measurements. At least one line's energy was slow to settle, probably as electrons drifted into a level that the hole pulls down, so every functional's value may include some or all of that transfer.", "HSE06": 0.26, "PBEsol": 0.21}, {"member": "bare rutile SnO₂(110)", "note": "3d5/2 of surface Sn bonded to 5 O, and to F of the species; the mean of 1 at 0.08 and 1 at 0.66 in r²SCAN; its own record has a doubt; its sort is unchecked against measurements. At least one line's energy was slow to settle, probably as electrons drifted into a level that the hole pulls down, so every functional's value may include some or all of that transfer.", "HSE06": 0.4, "PBEsol": 0.34}]}]}